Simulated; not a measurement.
{"series": "on hydroxylated monoclinic ZrO₂(-111), with 4.5 bridging OH per nm²: Zr(MeCp)₂Me(OMe) binds at O–H and loses L as HL", "what_changes": "which ligand L reacts", "about": "These values are gathered from the members' own records, and the series may have further members that aren't given here. A pair of members is compared in the methods that have both. The methods disagree on it if two put it in opposite orders, each by more than any stated margin, and it's otherwise too close to tell if one is within that margin. Signs are counted likewise. A percentage is null where the mean size is within the margin. Agreement between methods doesn't show that they're right.", "quantities": [{"quantity": "the barrier from the lowest earlier minimum on the surface to the saddle, in eV", "methods_and_checks": ["Plane-wave PAW DFT on slabs in VASP 6.6.1, with no zero-point terms. A learned potential proposed the structures, r²SCAN+rVV10 converged them, and any other method is a single point on those. This sort of step missed our check against measurements. Against 4 measured apparent activation energies, of silanes with silica's OH and of water with Al–CH₃, with zero-point terms added, r²SCAN+rVV10 was off by 0.27 eV on average (31% of their mean size), and too low in 2. On the same structures the error was 0.26 eV (30%) in HSE06-D3(BJ), 0.28 eV (33%) in rev-vdW-DF2, 0.48 eV (56%) in RPBE. Of 5 differences over 0.3 eV between those cases, r²SCAN+rVV10 had the right sign in 3, and was off by 0.45 eV (55%) on average. One reference was measured in supercritical CO₂, and one is our slope through two measured rates. No barrier of a metal precursor, or on a nitride, was checked. As a rough test of energies, one molecule's ligand exchanges in r²SCAN+rVV10 released this share of a whole cycle's measured heat, which includes the film's condensation: 72% for Al₂O₃. These checks, and any counts of repeated searches, are from calculations in our DFT code, another code. On our DFT code's structures for 81 cases, VASP's barriers and energies differed from that code's by a mean 0.016 eV in r²SCAN+rVV10 (1.4% of their mean size), by 0.009 eV or less in HSE06-D3(BJ) and RPBE (under 1%), and by 0.031 eV in rev-vdW-DF2 (3%). In the 38 quickest of 64 cases that were repeated whole, r²SCAN+rVV10's values differed by a median 0.013 eV (1%). But three of those searches ended with another path or site, and had values up to fourfold, or 1.5 eV, apart. RPBE has no dispersion term, so can put a state that dispersion binds, as it does a large adsorbed molecule, far too high. The methods' agreement is therefore also counted without it."], "members": [{"member": "Me", "r²SCAN+rVV10": 0.61, "HSE06-D3(BJ)": 0.7, "rev-vdW-DF2": 0.58, "RPBE": 0.66}, {"member": "MeCp", "note": "Its own record lists a doubt. Its path starts with a bond already parted, so its barrier may be only a later part's.", "r²SCAN+rVV10": 0.95, "HSE06-D3(BJ)": 0.81, "rev-vdW-DF2": 0.9, "RPBE": 0.73}, {"member": "OMe", "note": "Its value was withheld."}], "agreement": {"margin": 0.03, "all methods but RPBE": {"on_each_member's_sign": {"agree": 2, "disagree": 0}, "on_each_pair's_order": {"agree": 1, "disagree": 0}}, "all methods": {"on_each_member's_sign": {"agree": 2, "disagree": 0}, "on_each_pair's_order": {"agree": 1, "disagree": 0}}, "HSE06-D3(BJ) against r²SCAN+rVV10": {"on_each_member's_sign": {"agree": 2, "disagree": 0}, "on_each_pair's_order": {"agree": 1, "disagree": 0}, "mean_difference": -0.025, "mean_absolute_difference_as_percent_of_the_mean_size": 14.7, "mean_absolute_difference_in_changes_between_members_as_percent_of_their_mean_size": 67.6}, "rev-vdW-DF2 against r²SCAN+rVV10": {"on_each_member's_sign": {"agree": 2, "disagree": 0}, "on_each_pair's_order": {"agree": 1, "disagree": 0}, "mean_difference": -0.04, "mean_absolute_difference_as_percent_of_the_mean_size": 5.1, "mean_absolute_difference_in_changes_between_members_as_percent_of_their_mean_size": 5.9}, "RPBE against r²SCAN+rVV10": {"on_each_member's_sign": {"agree": 2, "disagree": 0}, "on_each_pair's_order": {"agree": 1, "disagree": 0}, "mean_difference": -0.085, "mean_absolute_difference_as_percent_of_the_mean_size": 17.3, "mean_absolute_difference_in_changes_between_members_as_percent_of_their_mean_size": 79.4}}}, {"quantity": "the largest rise on the whole way from the reactants to the products, any desorption included, in eV", "methods_and_checks": ["Plane-wave PAW DFT on slabs in VASP 6.6.1, with no zero-point terms. A learned potential proposed the structures, r²SCAN+rVV10 converged them, and any other method is a single point on those. This sort of step missed our check against measurements. Against 4 measured apparent activation energies, of silanes with silica's OH and of water with Al–CH₃, with zero-point terms added, r²SCAN+rVV10 was off by 0.27 eV on average (31% of their mean size), and too low in 2. On the same structures the error was 0.26 eV (30%) in HSE06-D3(BJ), 0.28 eV (33%) in rev-vdW-DF2, 0.48 eV (56%) in RPBE. Of 5 differences over 0.3 eV between those cases, r²SCAN+rVV10 had the right sign in 3, and was off by 0.45 eV (55%) on average. One reference was measured in supercritical CO₂, and one is our slope through two measured rates. No barrier of a metal precursor, or on a nitride, was checked. As a rough test of energies, one molecule's ligand exchanges in r²SCAN+rVV10 released this share of a whole cycle's measured heat, which includes the film's condensation: 72% for Al₂O₃. These checks, and any counts of repeated searches, are from calculations in our DFT code, another code. On our DFT code's structures for 81 cases, VASP's barriers and energies differed from that code's by a mean 0.016 eV in r²SCAN+rVV10 (1.4% of their mean size), by 0.009 eV or less in HSE06-D3(BJ) and RPBE (under 1%), and by 0.031 eV in rev-vdW-DF2 (3%). In the 38 quickest of 64 cases that were repeated whole, r²SCAN+rVV10's values differed by a median 0.013 eV (1%). But three of those searches ended with another path or site, and had values up to fourfold, or 1.5 eV, apart. RPBE has no dispersion term, so can put a state that dispersion binds, as it does a large adsorbed molecule, far too high. The methods' agreement is therefore also counted without it."], "members": [{"member": "Me", "r²SCAN+rVV10": 0.61, "HSE06-D3(BJ)": 0.7, "rev-vdW-DF2": 0.58, "RPBE": 1.68}, {"member": "MeCp", "note": "Its own record lists a doubt. Its path starts with a bond already parted, so its barrier may be only a later part's.", "r²SCAN+rVV10": 0.95, "HSE06-D3(BJ)": 0.83, "rev-vdW-DF2": 0.9, "RPBE": 1.76}, {"member": "OMe", "note": "Its own record lists a doubt.", "r²SCAN+rVV10": 0.88, "HSE06-D3(BJ)": 0.7, "rev-vdW-DF2": 0.71, "RPBE": 1.48}], "agreement": {"margin": 0.03, "all methods but RPBE": {"on_each_member's_sign": {"agree": 3, "disagree": 0}, "on_each_pair's_order": {"agree": 2, "disagree": 0, "too_close_to_tell": 1}}, "all methods": {"on_each_member's_sign": {"agree": 3, "disagree": 0}, "on_each_pair's_order": {"agree": 2, "disagree": 1}}, "HSE06-D3(BJ) against r²SCAN+rVV10": {"on_each_member's_sign": {"agree": 3, "disagree": 0}, "on_each_pair's_order": {"agree": 2, "disagree": 0, "too_close_to_tell": 1}, "mean_difference": -0.07, "mean_absolute_difference_as_percent_of_the_mean_size": 16.0, "mean_absolute_difference_in_changes_between_members_as_percent_of_their_mean_size": 79.4}, "rev-vdW-DF2 against r²SCAN+rVV10": {"on_each_member's_sign": {"agree": 3, "disagree": 0}, "on_each_pair's_order": {"agree": 3, "disagree": 0}, "mean_difference": -0.0833, "mean_absolute_difference_as_percent_of_the_mean_size": 10.2, "mean_absolute_difference_in_changes_between_members_as_percent_of_their_mean_size": 41.2}, "RPBE against r²SCAN+rVV10": {"on_each_member's_sign": {"agree": 3, "disagree": 0}, "on_each_pair's_order": {"agree": 2, "disagree": 1}, "mean_difference": 0.827, "mean_absolute_difference_as_percent_of_the_mean_size": 101.6, "mean_absolute_difference_in_changes_between_members_as_percent_of_their_mean_size": 138.2}}}, {"quantity": "the saddle's energy from the gas, in eV", "methods_and_checks": ["Plane-wave PAW DFT on slabs in VASP 6.6.1, with no zero-point terms. A learned potential proposed the structures, r²SCAN+rVV10 converged them, and any other method is a single point on those. This sort of step missed our check against measurements. Against 4 measured apparent activation energies, of silanes with silica's OH and of water with Al–CH₃, with zero-point terms added, r²SCAN+rVV10 was off by 0.27 eV on average (31% of their mean size), and too low in 2. On the same structures the error was 0.26 eV (30%) in HSE06-D3(BJ), 0.28 eV (33%) in rev-vdW-DF2, 0.48 eV (56%) in RPBE. Of 5 differences over 0.3 eV between those cases, r²SCAN+rVV10 had the right sign in 3, and was off by 0.45 eV (55%) on average. One reference was measured in supercritical CO₂, and one is our slope through two measured rates. No barrier of a metal precursor, or on a nitride, was checked. As a rough test of energies, one molecule's ligand exchanges in r²SCAN+rVV10 released this share of a whole cycle's measured heat, which includes the film's condensation: 72% for Al₂O₃. These checks, and any counts of repeated searches, are from calculations in our DFT code, another code. On our DFT code's structures for 81 cases, VASP's barriers and energies differed from that code's by a mean 0.016 eV in r²SCAN+rVV10 (1.4% of their mean size), by 0.009 eV or less in HSE06-D3(BJ) and RPBE (under 1%), and by 0.031 eV in rev-vdW-DF2 (3%). In the 38 quickest of 64 cases that were repeated whole, r²SCAN+rVV10's values differed by a median 0.013 eV (1%). But three of those searches ended with another path or site, and had values up to fourfold, or 1.5 eV, apart. RPBE has no dispersion term, so can put a state that dispersion binds, as it does a large adsorbed molecule, far too high. The methods' agreement is therefore also counted without it."], "members": [{"member": "Me", "r²SCAN+rVV10": -1.2, "HSE06-D3(BJ)": -1.35, "rev-vdW-DF2": -0.86, "RPBE": 1.68}, {"member": "MeCp", "note": "Its own record lists a doubt. Its path starts with a bond already parted, so its barrier may be only a later part's.", "r²SCAN+rVV10": -0.86, "HSE06-D3(BJ)": -1.24, "rev-vdW-DF2": -0.54, "RPBE": 1.76}, {"member": "OMe", "note": "Its value was withheld."}], "agreement": {"margin": 0.03, "all methods but RPBE": {"on_each_member's_sign": {"agree": 2, "disagree": 0}, "on_each_pair's_order": {"agree": 1, "disagree": 0}}, "all methods": {"on_each_member's_sign": {"agree": 0, "disagree": 2}, "on_each_pair's_order": {"agree": 1, "disagree": 0}}, "HSE06-D3(BJ) against r²SCAN+rVV10": {"on_each_member's_sign": {"agree": 2, "disagree": 0}, "on_each_pair's_order": {"agree": 1, "disagree": 0}, "mean_difference": -0.265, "mean_absolute_difference_as_percent_of_the_mean_size": 25.7, "mean_absolute_difference_in_changes_between_members_as_percent_of_their_mean_size": 67.6}, "rev-vdW-DF2 against r²SCAN+rVV10": {"on_each_member's_sign": {"agree": 2, "disagree": 0}, "on_each_pair's_order": {"agree": 1, "disagree": 0}, "mean_difference": 0.33, "mean_absolute_difference_as_percent_of_the_mean_size": 32.0, "mean_absolute_difference_in_changes_between_members_as_percent_of_their_mean_size": 5.9}, "RPBE against r²SCAN+rVV10": {"on_each_member's_sign": {"agree": 0, "disagree": 2}, "on_each_pair's_order": {"agree": 1, "disagree": 0}, "mean_difference": 2.75, "mean_absolute_difference_as_percent_of_the_mean_size": 267.0, "mean_absolute_difference_in_changes_between_members_as_percent_of_their_mean_size": 76.5}}}, {"quantity": "the adsorption energy, in eV", "methods_and_checks": ["Plane-wave PAW DFT on slabs in VASP 6.6.1, with no zero-point terms. A learned potential proposed the structures, r²SCAN+rVV10 converged them, and any other method is a single point on those. This sort of step missed our check against measurements. Against 4 measured apparent activation energies, of silanes with silica's OH and of water with Al–CH₃, with zero-point terms added, r²SCAN+rVV10 was off by 0.27 eV on average (31% of their mean size), and too low in 2. On the same structures the error was 0.26 eV (30%) in HSE06-D3(BJ), 0.28 eV (33%) in rev-vdW-DF2, 0.48 eV (56%) in RPBE. Of 5 differences over 0.3 eV between those cases, r²SCAN+rVV10 had the right sign in 3, and was off by 0.45 eV (55%) on average. One reference was measured in supercritical CO₂, and one is our slope through two measured rates. No barrier of a metal precursor, or on a nitride, was checked. As a rough test of energies, one molecule's ligand exchanges in r²SCAN+rVV10 released this share of a whole cycle's measured heat, which includes the film's condensation: 72% for Al₂O₃. These checks, and any counts of repeated searches, are from calculations in our DFT code, another code. On our DFT code's structures for 81 cases, VASP's barriers and energies differed from that code's by a mean 0.016 eV in r²SCAN+rVV10 (1.4% of their mean size), by 0.009 eV or less in HSE06-D3(BJ) and RPBE (under 1%), and by 0.031 eV in rev-vdW-DF2 (3%). In the 38 quickest of 64 cases that were repeated whole, r²SCAN+rVV10's values differed by a median 0.013 eV (1%). But three of those searches ended with another path or site, and had values up to fourfold, or 1.5 eV, apart. RPBE has no dispersion term, so can put a state that dispersion binds, as it does a large adsorbed molecule, far too high. The methods' agreement is therefore also counted without it."], "members": [{"member": "Me", "note": "In its adsorbed state a bond of the surface's own has already changed.", "r²SCAN+rVV10": -1.8, "HSE06-D3(BJ)": -2.05, "rev-vdW-DF2": -1.44, "RPBE": 1.02}, {"member": "MeCp", "note": "Its own record lists a doubt. In its adsorbed state a bond of the surface's own has already changed. Its path starts with a bond already parted, so its barrier may be only a later part's.", "r²SCAN+rVV10": -1.81, "HSE06-D3(BJ)": -2.05, "rev-vdW-DF2": -1.44, "RPBE": 1.03}, {"member": "OMe", "note": "Its own record lists a doubt. In its adsorbed state a bond of the surface's own has already changed.", "r²SCAN+rVV10": -1.8, "HSE06-D3(BJ)": -2.05, "rev-vdW-DF2": -1.44, "RPBE": 1.02}], "agreement": {"margin": 0.03, "all methods but RPBE": {"on_each_member's_sign": {"agree": 3, "disagree": 0}, "on_each_pair's_order": {"agree": 0, "disagree": 0, "too_close_to_tell": 3}}, "all methods": {"on_each_member's_sign": {"agree": 0, "disagree": 3}, "on_each_pair's_order": {"agree": 0, "disagree": 0, "too_close_to_tell": 3}}, "HSE06-D3(BJ) against r²SCAN+rVV10": {"on_each_member's_sign": {"agree": 3, "disagree": 0}, "on_each_pair's_order": {"agree": 0, "disagree": 0, "too_close_to_tell": 3}, "mean_difference": -0.247, "mean_absolute_difference_as_percent_of_the_mean_size": 13.7, "mean_absolute_difference_in_changes_between_members_as_percent_of_their_mean_size": null}, "rev-vdW-DF2 against r²SCAN+rVV10": {"on_each_member's_sign": {"agree": 3, "disagree": 0}, "on_each_pair's_order": {"agree": 0, "disagree": 0, "too_close_to_tell": 3}, "mean_difference": 0.363, "mean_absolute_difference_as_percent_of_the_mean_size": 20.1, "mean_absolute_difference_in_changes_between_members_as_percent_of_their_mean_size": null}, "RPBE against r²SCAN+rVV10": {"on_each_member's_sign": {"agree": 0, "disagree": 3}, "on_each_pair's_order": {"agree": 0, "disagree": 0, "too_close_to_tell": 3}, "mean_difference": 2.83, "mean_absolute_difference_as_percent_of_the_mean_size": 156.7, "mean_absolute_difference_in_changes_between_members_as_percent_of_their_mean_size": null}}}, {"quantity": "the reaction energy, in eV", "methods_and_checks": ["Plane-wave PAW DFT on slabs in VASP 6.6.1, with no zero-point terms. A learned potential proposed the structures, r²SCAN+rVV10 converged them, and any other method is a single point on those. This sort of step missed our check against measurements. Against 4 measured apparent activation energies, of silanes with silica's OH and of water with Al–CH₃, with zero-point terms added, r²SCAN+rVV10 was off by 0.27 eV on average (31% of their mean size), and too low in 2. On the same structures the error was 0.26 eV (30%) in HSE06-D3(BJ), 0.28 eV (33%) in rev-vdW-DF2, 0.48 eV (56%) in RPBE. Of 5 differences over 0.3 eV between those cases, r²SCAN+rVV10 had the right sign in 3, and was off by 0.45 eV (55%) on average. One reference was measured in supercritical CO₂, and one is our slope through two measured rates. No barrier of a metal precursor, or on a nitride, was checked. As a rough test of energies, one molecule's ligand exchanges in r²SCAN+rVV10 released this share of a whole cycle's measured heat, which includes the film's condensation: 72% for Al₂O₃. These checks, and any counts of repeated searches, are from calculations in our DFT code, another code. On our DFT code's structures for 81 cases, VASP's barriers and energies differed from that code's by a mean 0.016 eV in r²SCAN+rVV10 (1.4% of their mean size), by 0.009 eV or less in HSE06-D3(BJ) and RPBE (under 1%), and by 0.031 eV in rev-vdW-DF2 (3%). In the 38 quickest of 64 cases that were repeated whole, r²SCAN+rVV10's values differed by a median 0.013 eV (1%). But three of those searches ended with another path or site, and had values up to fourfold, or 1.5 eV, apart. RPBE has no dispersion term, so can put a state that dispersion binds, as it does a large adsorbed molecule, far too high. The methods' agreement is therefore also counted without it."], "members": [{"member": "Me", "r²SCAN+rVV10": -3.0, "HSE06-D3(BJ)": -3.27, "rev-vdW-DF2": -2.71, "RPBE": -0.99}, {"member": "MeCp", "note": "Its own record lists a doubt. Its path starts with a bond already parted, so its barrier may be only a later part's.", "r²SCAN+rVV10": -1.71, "HSE06-D3(BJ)": -2.09, "rev-vdW-DF2": -1.51, "RPBE": -0.54}, {"member": "OMe", "note": "Its own record lists a doubt.", "r²SCAN+rVV10": -0.93, "HSE06-D3(BJ)": -1.34, "rev-vdW-DF2": -0.73, "RPBE": 0.61}], "agreement": {"margin": 0.03, "all methods but RPBE": {"on_each_member's_sign": {"agree": 3, "disagree": 0}, "on_each_pair's_order": {"agree": 3, "disagree": 0}}, "all methods": {"on_each_member's_sign": {"agree": 2, "disagree": 1}, "on_each_pair's_order": {"agree": 3, "disagree": 0}}, "HSE06-D3(BJ) against r²SCAN+rVV10": {"on_each_member's_sign": {"agree": 3, "disagree": 0}, "on_each_pair's_order": {"agree": 3, "disagree": 0}, "mean_difference": -0.353, "mean_absolute_difference_as_percent_of_the_mean_size": 18.8, "mean_absolute_difference_in_changes_between_members_as_percent_of_their_mean_size": 6.8}, "rev-vdW-DF2 against r²SCAN+rVV10": {"on_each_member's_sign": {"agree": 3, "disagree": 0}, "on_each_pair's_order": {"agree": 3, "disagree": 0}, "mean_difference": 0.23, "mean_absolute_difference_as_percent_of_the_mean_size": 12.2, "mean_absolute_difference_in_changes_between_members_as_percent_of_their_mean_size": 4.3}, "RPBE against r²SCAN+rVV10": {"on_each_member's_sign": {"agree": 2, "disagree": 1}, "on_each_pair's_order": {"agree": 3, "disagree": 0}, "mean_difference": 1.57, "mean_absolute_difference_as_percent_of_the_mean_size": 83.7, "mean_absolute_difference_in_changes_between_members_as_percent_of_their_mean_size": 40.6}}}]}